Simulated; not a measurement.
{"formula": "Sr3EuIrO6", "space_group": "R-3c", "property": "magnetic ordering temperature, exchange couplings and magnons", "method": {"name": "r²SCAN+U (U = 5.4 eV on Eu) linear response, with a classical Monte Carlo", "program": "The DFT code and UppASD 6.0.2", "known_error": "Our tests had too few crystals with such spins to give its error."}, "notes": ["These values belong to the calculated collinear order, which may well not be the real one, and another order would have others.", "The spins are turned slightly, with all the electrons free to relax, and the energy is mapped on E = −Σ J e·e over pairs of unit vectors, so a positive J favours parallel spins.", "The response is on a k-mesh of 108 points, with 232 empty bands and a smearing of 0.05 eV.", "The Curie–Weiss temperature is much rougher than an ordering temperature, and can have the wrong sign where couplings compete.", "With the same couplings, quantum spins S would have mean-field and Curie–Weiss temperatures (S + 1)/S times as large as these classical ones.", "The model leaves out the spins' dipolar energy, which matters where they order at a few kelvin.", "With a U the couplings and magnons may still be too strong. Classical spins order too low, which can hide that in the temperature.", "The values leave out spin–orbit coupling.", "The remaining notes are on the crystal's structure and ground state.", "r²SCAN puts Eu's filled 4f levels too high, which narrows the gap of a compound of divalent Eu or closes it, and its volume can be 5% too small. It also binds trivalent Eu too weakly, by about 0.6 eV for each Eu atom beyond its usual error, in our test against measurement.", "The ground state's two gaps alone don't show whether spin–orbit coupling has inverted the bands.", "Beside the open 4f shell of trivalent Ce, Eu or Yb, the gap in r²SCAN usually opens at the 4f levels, and was 4 to 8 times too narrow in our tests on five oxides.", "r²SCAN can choose the wrong magnetic order, or give one to a crystal that really has none."], "caution": "Some of these results are doubtful; see the notes after them.", "structure": {"cell": {"a": 9.804, "c": 11.527}, "sites": [["Sr", "18e", 0.3684, 0, 0.25], ["Eu", "6a", 0, 0, 0.25], ["Ir", "6b", 0, 0, 0], ["O", "36f", 0.0246, 0.1825, 0.3925]], "relaxed_in": "r²SCAN", "starting_structure": "a guess, made by putting other elements into another crystal's structure, and relaxing or resizing it with learned potentials"}, "values": {"neel_temperature_K": null}, "ground_state": {"method": "r²SCAN", "program": "dft", "energy_above_hull_meV_per_atom": 0, "magnetic_order": "antiferromagnetic"}, "notes_on_the_results": {"notes": ["None of the figures below is given as a value, since its Eu has the moment of the trivalent ion, whose real orbital moment cancels its spin, so that the real crystal may lack the model's spins on Eu.", "In this calculation it is an insulator, with a gap of 0.56 eV. That is judged on a k-mesh, between whose points so narrow a gap may close. Its spins are Eu 6.01 μB, with what they induce around them.", "The chief couplings in meV, each with the first atom's number of such neighbours and how their spins lie: Eu–Eu −2.38 (2 at 5.76 Å, opposed), +0.02 (6 at 5.98 Å, opposed).", "All of one atom's couplings add up to: Eu +4.66 meV. In such a sum each counts as positive where it favours this order. The model fades them out between 7 and 14 Å, and each sum is of the faded ones, though the chief couplings are given whole. In the model, parallel spins lie 4.7 meV per spin above this order, with the structure held.", "Cooled in UppASD, the model ends in a spiral or canted state, 0.09 meV per spin below this order. That gain is 3.5% of the cooled state's energy. In that state the Eu–Eu pairs at 5.98 Å that are opposed in this order have a mean cosine of +0.50, and the Eu–Eu pairs at 9.54 Å that are parallel in this order have a mean cosine of −0.50.", "In a classical Monte Carlo (UppASD) the cooled state orders at 2.4 K, against 19 K in mean field. That state isn't the collinear order that was calculated. Its couplings of over a twentieth of the strongest join the spins only into chains. The Monte Carlo's figure then rests on what little holds the order together, and on the shape of the sample that was simulated, so it isn't given as a value. Whether and where the real crystal orders would also depend on quantum fluctuations and on the anisotropy, which is left out. The Curie–Weiss temperature is −18 K for these classical spins.", "In our tests this response put near neighbours' couplings up to about 4 meV too far in favour of the order that it started from. With couplings as weak as these, that can decide whether the order is stable, and raise its temperature and its magnons' energies and speeds.", "The remaining notes are on the crystal's structure and ground state.", "Its Eu has a moment of about 6 μB, which marks it as trivalent, or nearly so. The real trivalent ion has no moment in its ground state, since its orbital moment, which is left out here, cancels its spin. r²SCAN also puts its one empty majority-spin 4f level at or just above the Fermi level, which closes any real gap or makes it far too narrow."]}, "run_times": {"this_property": ["r²SCAN+U single point (22 atoms, 54 k-points, spin-polarised, light settings): 45 s on 4 vCPUs (Intel Xeon).", "r²SCAN+U single point with exchange couplings (22 atoms, 108 k-points, spin-polarised): 6.2 min on 16 vCPUs (Intel Xeon).", "UppASD, classical Heisenberg Monte Carlo temperature scan with the model's ground state (2 spins and 64 couplings per cell, supercells of some thousands of spins): 29 s on 16 vCPUs (Intel Xeon).", "Together these used 1.8 vCPU-hours."]}}